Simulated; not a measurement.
{"property": "formation energy and charge levels of a defect in a 2D semiconductor or insulator", "host": "monolayer WSi₂N₄ (MoSi₂N₄ type (α₁))", "formula": "WSi2N4", "defect": "Se on an outer site of N", "symbol": "Se_N", "series": ["Atoms on an outer site of N, in monolayer WSi₂N₄, with what is put in changing", "Monolayers with Se on the site of an anion, with the host changing"], "method": "Plane-wave PAW DFT in our DFT code, on a free-standing monolayer that repeats only in its plane, with no symmetry and no vibrations. r²SCAN+rVV10 made 58 rough relaxations in a cell of 112 sites at one k-point, from different sites, remade bonds, random moves and net spins, and from the lowest neutral shapes among 120 relaxations in a learned potential. The search had no starts from the learned potential PET-MAD. In 3,051 other cases its starts gave a neutral form over 0.1 eV (4% of a typical gap) below the other first starts' in 1.0%, and such a form of another defect in 2.4%. That test covered only neutral states. r²SCAN+rVV10 relaxed the lowest few at each charge in the main cell of 252 sites at Γ, and HSE06, which has no dispersion here, relaxed the lowest few of those, and each charge's shape at the next. r²SCAN+rVV10 also tried HSE06's lowest. rev-vdW-DF2 relaxed only r²SCAN+rVV10's lowest, or failing that HSE06's. Each of these three functionals has its own lattice, which is held. Forces were brought under 0.025 eV/Å. The charges from −2 to +2 were tried. The screened hybrid is a single point on HSE06's structure. It is r²SCAN with a share of exact exchange that follows the sheet's calculated screening, from 11% at short range to 100% at long range. Spin–orbit coupling is only in the values that name it, which are single points with any moment along the normal. Each listed charge's lowest state in the main cell was tested by our DFT code's search for lower electronic states. A charged cell is corrected to a lone defect by our own form of the dielectric-slab correction (after Komsa and others, Phys. Rev. X 4, 031044), with r²SCAN+rVV10's static polarisabilities and the far atoms' potentials.", "lab_check_and_known_error": "This kind missed its lab check for levels, sites and ionisation energies, and passed it for the type of doping. The levels were measured by tunnelling in Mo and W dichalcogenides on substrates, while these sheets are free, and are themselves uncertain by 0.1 to 0.35 eV. With spin–orbit shifts added, HSE06's one-electron levels missed 21 measured depths by 0.30 eV on average (14% of the gap, against a mark of 10%), mostly by being shallower, and ordered 87% of clearly different pairs rightly. Its charge transition levels missed 12 by 0.29 eV (15%), the screened hybrid's by 0.27 (14%), and both ordered only 55% rightly. HSE06 had the measured type of doping in 24 of 26 cases, and the site, shape or spin in 10 of 14, some of them measured on thicker crystals, and two hosts' ionisation energies missed by 3% on average. Before doubtful measurements were set aside those were 25 of 29, 10 of 15 and, for three hosts, 6%. No formation energy was checked against a measurement. In r²SCAN+rVV10, and mostly in Mo and W dichalcogenides, a cell about twice as large moved formation energies and levels by 0.02 eV on average (under 1% of the mean energy or gap), though a shallow carrier's can move by 0.2. In that functional VASP repeated 49 formation energies to 0.02 eV on average (0.7% of their mean size), and 99 levels to under 0.01 eV (0.3% of the gap). In 59 cases from across this kind, a search with three times the starts found an HSE06 state that was over 0.1 eV lower (4% of a typical gap) at 10 of 195 charges, by up to 0.85 eV, though at none in a Mo or W dichalcogenide.", "definitions": "A defect counts as named while its guests stay near their sites and no other atom leaves its own by most of a bond. Other defects of the same atoms, such as swaps, weren't searched in full. Charge transition levels are thermodynamic, between the lowest shapes and spins found at each charge, and include the weakly screened energy of charging a sheet in vacuum. Of the band gaps, only the screened hybrid's and G₀W₀'s have that energy too, so a level just beyond another method's edge (a negative depth) can be inside a free sheet's gap. The screened hybrid's depths can be a few tenths of an eV too large, as its gap is mostly wider than G₀W₀'s and lacks spin–orbit coupling. A substrate or a dielectric would narrow the gap, and make donors and acceptors shallower. A carrier spreads over the cell if its mean weight on the outer half of the atoms is over 60% of that on all. A charge that is only such a carrier isn't counted, and a method that doesn't hold a charge has no value for its levels. A defect that is positive at mid-gap acts as a donor, and one that is negative as an acceptor, while a neutral one may still be a deep trap. There two charges are given where a level lies within 0.1 eV, and a neutral defect's spread carrier counts as given up. The screening length is 2π times the in-plane polarisability. One-electron levels are Kohn–Sham eigenvalues above that method's valence band, aligned by the far atoms with no charge correction. They're among the ten bands on either side of the last filled one, less those that spread over the cell. Without spin or spin–orbit coupling each holds two electrons. HSE06's solid reservoirs have r²SCAN+rVV10's cells, which are scaled to its own minimum unless they hold layers, chains or molecules. In a limit that is rich in one of the host's elements, the monolayer sets the other's, and no further compound is considered. A method in which the monolayer is unstable against its elements has no such limits. Heights count from the bent sheet, and nearest atoms are in Å from the defect's middle, with z along the normal. Moments are Hirshfeld's. A small v is a vacancy.", "notes": ["Se_N(-2) fits the model of its charge poorly, so its correction is less sure.", "At the charge +2, r²SCAN+rVV10 didn't hold a further hole at the defect."], "host_values": {"lattice_constants_Å": {"HSE06": [2.889], "r²SCAN+rVV10": [2.892], "rev-vdW-DF2": [2.907]}, "bonds_in_HSE06_Å": {"Si–N": [1.73, 1.74], "W–N": [2.08]}, "band_gap_eV": {"HSE06": 2.64, "screened hybrid": 3.26, "r²SCAN+rVV10": 2.24, "rev-vdW-DF2": 2.08, "r²SCAN+rVV10 with spin–orbit coupling": 2.23, "G₀W₀ from r²SCAN, on HSE06's structure": 3.07}, "valence_band_from_the_vacuum_eV": {"HSE06": -5.48, "screened hybrid": -5.79, "r²SCAN+rVV10": -5.22, "rev-vdW-DF2": -5.35, "r²SCAN+rVV10 with spin–orbit coupling": -5.22}, "static_screening_length_in_r²SCAN+rVV10_Å": 46.8, "formation_energy_eV_per_formula_unit": {"HSE06": -7.08, "r²SCAN+rVV10": -7.95, "rev-vdW-DF2": -7.24}}, "formation_energy_when_neutral_eV": {"from solid Se (P3_121) and N₂ gas": {"HSE06": 4.31, "r²SCAN+rVV10": 4.47, "rev-vdW-DF2": 4.24}}, "charge_with_the_Fermi_level_at_mid_gap": {"HSE06": "+1", "screened hybrid": "+1", "r²SCAN+rVV10": "+1", "rev-vdW-DF2": "+1"}, "charges_stable_within_the_gap": {"HSE06": [1, -1], "screened hybrid": [1, 0, -1]}, "charge_transition_levels": [{"transition": "(+1/0)", "from_the_vacuum_eV": {"HSE06": -3.71, "screened hybrid": -3.72, "r²SCAN+rVV10": -3.8, "rev-vdW-DF2": -4.05, "r²SCAN+rVV10 with spin–orbit coupling": -3.81}, "above_the_valence_band_eV": {"HSE06": 1.77, "screened hybrid": 2.07, "r²SCAN+rVV10": 1.41, "rev-vdW-DF2": 1.3, "r²SCAN+rVV10 with spin–orbit coupling": 1.41}, "below_the_conduction_band_eV": {"HSE06": 0.86, "screened hybrid": 1.19, "r²SCAN+rVV10": 0.83, "rev-vdW-DF2": 0.78, "r²SCAN+rVV10 with spin–orbit coupling": 0.82}, "notes_on_the_results": {"caution": ["In HSE06 the charge 0 is never the lowest (negative U)."]}}, {"transition": "(0/-1)", "from_the_vacuum_eV": {"HSE06": -3.75, "screened hybrid": -3.65, "r²SCAN+rVV10": -3.71, "rev-vdW-DF2": -4.11, "r²SCAN+rVV10 with spin–orbit coupling": -3.71}, "above_the_valence_band_eV": {"HSE06": 1.73, "screened hybrid": 2.14, "r²SCAN+rVV10": 1.51, "rev-vdW-DF2": 1.24, "r²SCAN+rVV10 with spin–orbit coupling": 1.5}, "below_the_conduction_band_eV": {"HSE06": 0.91, "screened hybrid": 1.12, "r²SCAN+rVV10": 0.73, "rev-vdW-DF2": 0.84, "r²SCAN+rVV10 with spin–orbit coupling": 0.72}, "notes_on_the_results": {"caution": ["In HSE06 the charge 0 is never the lowest (negative U)."]}}, {"transition": "(-1/-2)", "from_the_vacuum_eV": {"HSE06": -2.4, "screened hybrid": -2.46, "r²SCAN+rVV10": -2.53, "rev-vdW-DF2": -2.68, "r²SCAN+rVV10 with spin–orbit coupling": -2.53}, "above_the_valence_band_eV": {"HSE06": 3.08, "screened hybrid": 3.34, "r²SCAN+rVV10": 2.69, "rev-vdW-DF2": 2.66, "r²SCAN+rVV10 with spin–orbit coupling": 2.69}, "below_the_conduction_band_eV": {"HSE06": -0.44, "screened hybrid": -0.08, "r²SCAN+rVV10": -0.45, "rev-vdW-DF2": -0.58, "r²SCAN+rVV10 with spin–orbit coupling": -0.46}}, {"transition": "(+1/-1)", "from_the_vacuum_eV": {"HSE06": -3.73, "screened hybrid": -3.69, "r²SCAN+rVV10": -3.76, "rev-vdW-DF2": -4.08, "r²SCAN+rVV10 with spin–orbit coupling": -3.76}, "above_the_valence_band_eV": {"HSE06": 1.75, "screened hybrid": 2.1, "r²SCAN+rVV10": 1.46, "rev-vdW-DF2": 1.27, "r²SCAN+rVV10 with spin–orbit coupling": 1.46}, "below_the_conduction_band_eV": {"HSE06": 0.89, "screened hybrid": 1.16, "r²SCAN+rVV10": 0.78, "rev-vdW-DF2": 0.81, "r²SCAN+rVV10 with spin–orbit coupling": 0.77}}], "agreement_of_the_methods": "HSE06, r²SCAN+rVV10 and rev-vdW-DF2 agree on the sign of the formation energy from the elements, and span 0.23 eV, or 5% of the largest. HSE06, screened hybrid, r²SCAN+rVV10 and rev-vdW-DF2 agree on its charge at mid-gap. From the vacuum, the 4 functionals' (+1/0) levels span 0.34 eV, or 13% of HSE06's gap. From the vacuum, the 4 functionals' (0/-1) levels span 0.46 eV, or 17% of HSE06's gap. From the vacuum, the 4 functionals' (-1/-2) levels span 0.28 eV, or 11% of HSE06's gap. From the vacuum, the 4 functionals' (+1/-1) levels span 0.39 eV, or 15% of HSE06's gap.", "states": [{"charge": 1, "method": "HSE06", "net_spin_μB": 0, "structure": "One Se lies 0.85 Å outwards from a site of N, with 3 Si at 2.30 Å.", "Bader_charges_e": ["Se -1.27"], "one_electron_levels_in_the_gap_eV": {"HSE06": [], "r²SCAN+rVV10 with spin–orbit coupling": []}, "charge_correction_eV": 1.18, "nearest_atoms": ["Se 0.00 0.00 4.34", "Si -1.61 0.93 2.98", "Si 0.00 -1.86 2.98", "Si 1.61 0.93 2.98", "N -1.42 0.82 1.29", "N 0.00 -1.64 1.29", "N 1.42 0.82 1.29", "N -1.48 2.57 3.48", "N 1.48 -2.56 3.48", "N 2.96 0.00 3.48", "N 1.48 2.57 3.48", "N -2.96 0.00 3.48", "N -1.48 -2.56 3.48"]}, {"charge": 0, "method": "HSE06", "net_spin_μB": 1, "structure": "One Se lies 1.19 Å outwards and 0.16 Å sideways from a site of N, with 3 Si at 2.31 and 2.42 (×2) Å.", "largest_moments_μB": ["Se 0.30", "Si 0.18", "Si 0.18"], "Bader_charges_e": ["Se -1.08"], "one_electron_levels_in_the_gap_eV": {"HSE06": ["0.77: up, filled, 38% on Si, 27% on Se, 24% on N, 11% on W", "2.39: down, empty, 34% on Si, 26% on Se, 23% on N, 17% on W"], "r²SCAN+rVV10 with spin–orbit coupling": ["0.74: filled", "1.97: empty"]}, "nearest_atoms": ["Se 0.07 0.04 4.68", "Si -1.55 0.71 3.01", "Si -0.16 -1.70 3.01", "Si 1.51 0.87 3.06", "N 1.33 0.77 1.34", "N -0.08 -1.70 1.26", "N -1.52 0.78 1.26", "N -1.52 2.44 3.45", "N 1.36 -2.54 3.45", "N -3.03 -0.05 3.51", "N -1.56 -2.60 3.51", "N 2.91 -0.04 3.48", "N 1.42 2.54 3.48"], "next_states_found": [{"higher_by_eV": {"HSE06": 0.43}, "net_spin_μB": 1, "structure": "One Se lies 0.84 Å outwards from a site of N, with 3 Si at 2.30 Å."}]}, {"charge": -1, "method": "HSE06", "net_spin_μB": 0, "structure": "One Se lies 1.48 Å outwards and 0.31 Å sideways from a site of N, with 3 Si at 2.31 and 2.60 (×2) Å. Of the host's atoms, these have drawn together: Si–Si from 2.89 to 2.48 Å.", "Bader_charges_e": ["Se -1.05"], "one_electron_levels_in_the_gap_eV": {"HSE06": ["0.50: filled, 35% on Se, 32% on Si, 21% on N, 12% on W", "2.62: empty, 38% on Si, 27% on N, 20% on W, 14% on Se"], "r²SCAN+rVV10 with spin–orbit coupling": ["0.53 (×2): filled", "2.05 (×2): empty"]}, "charge_correction_eV": 1.19, "nearest_atoms": ["Se 0.13 0.08 4.98", "Si -0.28 -1.59 3.01", "Si -1.52 0.56 3.01", "Si 1.39 0.80 3.17", "N 1.25 0.73 1.38", "N -0.16 -1.76 1.24", "N -1.61 0.75 1.24", "N -1.56 2.36 3.44", "N 1.26 -2.53 3.44", "N -1.63 -2.62 3.51", "N -3.08 -0.10 3.51", "N 1.36 2.51 3.49", "N 2.85 -0.07 3.49"]}, {"charge": -2, "method": "HSE06", "net_spin_μB": 1, "structure": "One Se lies 1.67 Å outwards and 0.10 Å sideways from a site of N, with 3 Si at 2.55 Å. Of the host's atoms, these have drawn together: Si–Si from 2.89 to 2.48 Å and Si–Si from 2.89 to 2.49 Å.", "largest_moments_μB": ["Se 0.24", "Si 0.18", "Si 0.13", "Si 0.13"], "Bader_charges_e": ["Se -0.96"], "one_electron_levels_in_the_gap_eV": {"HSE06": ["0.48: up, filled, 35% on Se, 25% on Si, 22% on N, 18% on W", "1.26: up, filled, 48% on Si, 24% on N, 24% on Se", "0.73: down, filled, 39% on Se, 28% on Si, 20% on N, 13% on W"], "r²SCAN+rVV10 with spin–orbit coupling": ["0.49: filled", "0.70: filled", "1.21: filled"]}, "charge_correction_eV": 4.85, "nearest_atoms": ["Se 0.04 -0.02 5.16", "Si -1.25 0.72 3.08", "Si -0.15 -1.51 3.10", "Si 1.24 0.88 3.10", "N -1.48 0.85 1.26", "N -0.05 -1.65 1.27", "N 1.40 0.87 1.27", "N 1.37 -2.47 3.46", "N 2.82 0.04 3.46", "N -1.48 2.51 3.49", "N -2.92 0.02 3.49", "N 1.43 2.60 3.51", "N -1.53 -2.54 3.51"]}], "run_times": ["r²SCAN+rVV10 single point in our DFT code (112 atoms): 21 s on 4 vCPUs (AMD EPYC).", "r²SCAN+rVV10 rough relaxations of the search, up to eight in turn, in our DFT code, 15 runs (112 atoms): 49 to 7,232 s each on 4 vCPUs (AMD EPYC 9755).", "relaxations with a learned potential, and not DFT (112 atoms): 12 s on one shared H100.", "r²SCAN+rVV10 single point in our DFT code, 6 runs (252 atoms): 49 to 455 s each on 16 vCPUs (AMD EPYC, AMD EPYC 9755).", "r²SCAN+rVV10 relaxation in our DFT code, 7 runs (252 atoms): 232 to 512 s each on 16 vCPUs (AMD EPYC 9755, Intel Xeon 6975P-C).", "HSE06 single point in our DFT code (252 atoms): 15 s on one H200.", "HSE06 relaxation in our DFT code, 10 runs (252 atoms): 14 to 124 s each on one H100.", "HSE06 search for a lower electronic state in our DFT code, 4 runs (252 atoms): 52 to 84 s each on one H100.", "r²SCAN+rVV10 search for a lower electronic state in our DFT code, 4 runs (252 atoms): 541 to 1,115 s each on 16 vCPUs (AMD EPYC 9755).", "screened hybrid single point in our DFT code (252 atoms): 31 s on one H200.", "screened hybrid single point with a search for a lower electronic state in our DFT code, 4 runs (252 atoms): 62 to 158 s each on one H100.", "rev-vdW-DF2 single point in our DFT code (252 atoms): 57 s on 16 vCPUs (AMD EPYC).", "rev-vdW-DF2 relaxation with a search for a lower electronic state in our DFT code, 4 runs (252 atoms): 201 to 587 s each on 16 vCPUs (AMD EPYC 9755).", "r²SCAN+rVV10 spin–orbit single point in our DFT code (252 atoms): 18 s on one H200.", "r²SCAN+rVV10 spin–orbit single point with a search for a lower electronic state in our DFT code, 4 runs (252 atoms): 28 to 49 s each on one H100."]}